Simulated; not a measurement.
{"formula": "Ti2NiPt", "space_group": "P4/mmm", "property": "magnetic moments under pressure", "method": {"name": "r²SCAN, from cells of slightly less and more volume with the shape and atoms relaxed, at 0 K", "program": "dft", "known_error": "In our tests of r²SCAN on three strongly magnetic metals, the net moment's fall with pressure was within 12% of the measured one in two of them, but three times too small in YFe₂, and in 29 crystals whose d ln m/d ln V was 1 or more, another meta-GGA found no magnetic order in half, and typically differed by a factor of two in the rest."}, "notes": ["The values leave out spin–orbit coupling.", "The remaining notes are on the crystal's structure and ground state.", "r²SCAN can give a metal moments that are too large, or that the real one lacks, and can choose the wrong order."], "values": {"log_moment_slope_with_log_volume": 1.02, "hydrostatic_bulk_modulus_GPa": 185}, "structure": {"cell": {"a": 3.894, "c": 3.78}, "sites": [["Ti", "2e", 0, 0.5, 0.5], ["Ni", "1a", 0, 0, 0], ["Pt", "1c", 0.5, 0.5, 0]], "relaxed_in": "r²SCAN", "starting_structure": "a calculated one from the Alexandria database"}, "ground_state": {"method": "r²SCAN", "program": "dft", "energy_above_hull_meV_per_atom": 63, "magnetic_order": "antiferromagnetic"}, "notes_on_the_results": {"notes": ["With 2% less and more volume (steps of 0.02 in ln V), and the shape and atoms relaxed, in the same magnetic order, the pressure changes by +3.86 and −3.53 GPa, which is a bulk modulus of 185 GPa. Each 1% of volume changes a by 0.38% and c by 0.23%.", "The integral of the spin density's size, which is 0.34 μB per atom, changes by −2.07% when squeezed and by +2.02% when stretched, so d ln m/d ln V is 1.02."]}, "run_times": {"this_property": ["r²SCAN relaxation in a fixed cell, 7 runs (8 atoms, 810 k-points, spin-polarised, 1 step): 6 to 18 s each on 16 vCPUs, summing to 98 s."]}}